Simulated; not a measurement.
{"title": "Si₂H₆(g) + H* → Si₂H₅* + H₂(g), at a surface Ge atom on H-covered Ge(111)", "sort": "exchange with a surface group", "process": "epitaxy on Ge from the vapour, or its doping, pretreatment or contamination", "equation": "Si₂H₆(g) + H* → Si₂H₅* + H₂(g)", "surface": "H-covered Ge(111): unreconstructed. Each dangling bond bears H. The site is a surface Ge atom. In the equation, * marks a group on the surface.", "molecules": ["disilane"], "series": [{"series": "exchange with a surface group, as the reaction changes (crystal: Ge; face: (111); cover of the other sites: H; at a surface Ge atom)", "what_changes": "the reaction", "here": "Si₂H₆(g) + H* → Si₂H₅* + H₂(g)"}, {"series": "exchange with a surface group, as the crystal changes (reaction: Si₂H₆(g) + H* → Si₂H₅* + H₂(g); face: (111); cover of the other sites: H)", "what_changes": "the crystal", "here": "Ge, at a surface Ge atom"}, {"series": "exchange with a surface group, as the face changes (reaction: Si₂H₆(g) + H* → Si₂H₅* + H₂(g); crystal: Ge; cover of the other sites: H; at a surface Ge atom)", "what_changes": "the face", "here": "(111)"}], "method": {"slab": "The slab has 8 atomic layers, and was built at the bulk's r²SCAN+rVV10 lattice constants. Its lowest two layers are held, as is the underside's ending of H. The top's reconstruction and cover were chosen, and weren't tested against others. For this record DFT relaxed all but the 27 held atoms of the slab's 90 (Ge₇₂H₁₈), in a periodic cell of 12.00 by 12.00 Å at 120° (1.25 nm²) that is 32.5 Å high.", "dft": "Plane-wave PAW DFT in our DFT code, with a cutoff of 510 eV (around which the plane waves fade out), a 2×2 mesh of k-points shifted from Γ by 0.5 and 0.5 of a step, Gaussian smearing of 0.02 eV and a dipole correction. Each gas is one molecule in a box, at the same cutoff. Structures were converged on r²SCAN+rVV10's own forces, to 0.03 eV/Å unless a doubt says otherwise, by our optimiser, in which a learned potential only chooses the next point. Each energy is then a single point with a search for lower electronic states, magnetic ones included. The values in HSE06-D3(BJ), rev-vdW-DF2, RPBE and ωB97M-V are such single points on r²SCAN+rVV10's structures, and not those methods' own minima or saddles. RPBE has no dispersion term, so can put a state that dispersion binds, as it does a large adsorbed molecule, far too high.", "search": "Paths were searched with the potential PET-MAD (PET-MAD-S 1.6, learned from r²SCAN without spin), with D3(BJ) added. From 2 choices of reacting atoms it relaxed 144 poses with the bonds half made, tried to climb from 17 of them to saddles, and drove the bonds from 10 other starts, and found 6 paths, repeats included. The choices were of these sorts: the two bonds swap partners; the molecule's Si atom gives one of its own H atoms to the leaving group, and takes the surface's. 5 of the lowest paths were then tried in DFT. The record gives one that runs downhill from the gas if there is one, and otherwise the lowest, preferring those without side reactions. Each saddle has a negative curvature in DFT, and was followed down on both sides. A lower path, or another reaction altogether, may exist. Any barrier between the gas and the path's start wasn't searched for in DFT.", "clusters": "A value “on a cluster” is the slab's in ωB97M-V, plus the named method's less ωB97M-V's on H16Ge4Si2, which is cut from each structure around the reacting atoms, with H on its 9 cut bonds. A gas is its own cluster. Those runs are our DFT code's, all-electron and scalar-relativistic, with the functionals in x2c-TZVPPall with added diffuse functions, and with no counterpoise correction. CCSD(T) is on restricted Hartree–Fock orbitals, with a frozen core and frozen natural orbitals, in x2c-TZVPPall, and MP2 adds the step to x2c-QZVPPall with diffuse functions, without extrapolating. Whatever the cluster leaves out, such as most of a molecule's binding by dispersion, stays the hybrid's. As a test of the cut, the change from r²SCAN+rVV10 to ωB97M-V in the barrier differs by 0.01 eV between cluster and slab, or 1% of that value.", "zero_point_terms": "They are harmonic, from the vibrations of 13 atoms at and around the reacting bonds, with all the others held. Each is for r²SCAN+rVV10's own states, and needn't suit a method whose value is between others.", "warnings": "The optimiser's points go through the program's interface for dynamics, which can warn of a trajectory's energy whenever the search jumps to an unrelated structure. A real change of electronic state at a given structure shows against its single point, and is then listed as a doubt."}, "known_errors": ["This sort of step hasn't been checked against measurements. Where 17 of our saddles' energies from the gas were set against experiments, mostly for small molecules on silicon and metals, r²SCAN+rVV10 was off by 0.38 eV on average (70% of their mean size), and too low in 16. On the same structures the error was 0.30 eV (55%) in rev-vdW-DF2, 0.28 eV (51%) in RPBE.", "In 94 random steps of this kind, a second search with two to four times the tries found a path more than 0.1 eV lower, or one with no barrier, in 6, where barriers averaged 1.0 eV. Six slower ones hadn't ended, and neither search can find a mechanism that wasn't among its routes.", "On our structures, mostly of non-metals, VASP's single points repeated 133 of r²SCAN+rVV10's barriers to 0.008 eV on average (1% of their mean size), and 159 reaction energies to 0.012 eV (1%). A finer k-mesh moved such values by under 0.01 eV on average (under 1%), and by 0.17 eV at most.", "Energies are electronic ones, extrapolated to no smearing, with no zero-point, thermal or entropy terms and no spin–orbit coupling. They hold for this slab and coverage, and the slab's size wasn't varied for this case."], "reacting_bonds": {"site_and_mechanism": "the molecule's Si atom gives one of its own H atoms to the leaving group, and takes the surface's", "bonds_to_form": ["Si92–Ge5", "Si92–H89", "H94–H93"], "bonds_to_break": ["Si92–H93", "Si92–H94", "Ge5–H89"]}, "outcome": "One saddle was found on the path.", "values": [{"quantity": "barrier", "definition": "The energy of the saddle less that of the path's start.", "eV": {"r²SCAN+rVV10": 2.13, "CCSD(T) on a cluster": 2.3, "HSE06-D3(BJ)": 2.15, "rev-vdW-DF2": 2.03, "RPBE": 2.06, "ωB97M-V": 2.22}, "agreement": "The slab's 4 methods with dispersion span 0.19 eV, or 9% of r²SCAN+rVV10's value.", "zero_point_term_to_add_eV": {"r²SCAN+rVV10": -0.11}}, {"quantity": "saddle's energy from the gas", "definition": "The energy of the saddle less that of the reactants apart. It's negative where the saddle lies below the gas's level.", "eV": {"r²SCAN+rVV10": 1.93, "CCSD(T) on a cluster": 2.03, "HSE06-D3(BJ)": 1.8, "rev-vdW-DF2": 1.82, "RPBE": 2.23, "ωB97M-V": 1.95}, "agreement": "The slab's 4 methods with dispersion agree on the sign, and span 0.15 eV, or 8% of r²SCAN+rVV10's value. RPBE, without dispersion, has the same sign as r²SCAN+rVV10.", "zero_point_term_to_add_eV": {"r²SCAN+rVV10": -0.09}}, {"quantity": "reverse barrier", "definition": "The energy of the saddle less that of the path's end.", "eV": {"r²SCAN+rVV10": 2.39, "CCSD(T) on a cluster": 2.54, "HSE06-D3(BJ)": 2.47, "rev-vdW-DF2": 2.33, "RPBE": 2.25, "ωB97M-V": 2.4}, "agreement": "The slab's 4 methods with dispersion span 0.14 eV, or 6% of r²SCAN+rVV10's value.", "zero_point_term_to_add_eV": {"r²SCAN+rVV10": -0.03}}, {"quantity": "largest rise", "definition": "Each method's own largest rise from one state to a later one, between the reactants and the products, among the states that it calculated. In r²SCAN+rVV10 it's from the path's start to the saddle.", "eV": {"r²SCAN+rVV10": 2.13, "CCSD(T) on a cluster": 2.3, "HSE06-D3(BJ)": 2.15, "rev-vdW-DF2": 2.03, "RPBE": 2.23, "ωB97M-V": 2.22}, "agreement": "The slab's 4 methods with dispersion span 0.19 eV, or 9% of r²SCAN+rVV10's value.", "zero_point_term_to_add_eV": {"r²SCAN+rVV10": -0.11}}, {"quantity": "adsorption energy", "definition": "The energy of the path's start less that of the reactants apart. It's negative where the gas binds, before it reacts. Only places near the reacting sites were searched.", "eV": {"r²SCAN+rVV10": -0.2, "CCSD(T) on a cluster": -0.27, "HSE06-D3(BJ)": -0.34, "rev-vdW-DF2": -0.21, "RPBE": 0.17, "ωB97M-V": -0.27}, "agreement": "The slab's 4 methods with dispersion agree on the sign, and span 0.14 eV, or 70% of r²SCAN+rVV10's value. RPBE, without dispersion, has the opposite sign to r²SCAN+rVV10.", "zero_point_term_to_add_eV": {"r²SCAN+rVV10": 0.02}}, {"quantity": "reaction energy", "definition": "The energy of the products apart less that of the reactants apart. It's negative where the step releases energy. The surface after was relaxed from this path's end, and may not be in its lowest form.", "eV": {"r²SCAN+rVV10": -0.42, "CCSD(T) on a cluster": -0.46, "HSE06-D3(BJ)": -0.6, "rev-vdW-DF2": -0.47, "RPBE": -0.03, "ωB97M-V": -0.41}, "agreement": "The slab's 4 methods with dispersion agree on the sign, and span 0.19 eV, or 45% of r²SCAN+rVV10's value.", "zero_point_term_to_add_eV": {"r²SCAN+rVV10": -0.1}}, {"quantity": "reaction energy before anything leaves", "definition": "The energy of the path's end less that of the reactants apart.", "eV": {"r²SCAN+rVV10": -0.46, "CCSD(T) on a cluster": -0.51, "HSE06-D3(BJ)": -0.66, "rev-vdW-DF2": -0.51, "RPBE": -0.02, "ωB97M-V": -0.46}, "agreement": "The slab's 4 methods with dispersion agree on the sign, and span 0.20 eV, or 43% of r²SCAN+rVV10's value.", "zero_point_term_to_add_eV": {"r²SCAN+rVV10": -0.06}}, {"quantity": "desorption energy of what leaves", "definition": "The energy of the products apart less that of the path's end. It includes the surface's relaxation afterwards, and no barrier to it was searched for.", "eV": {"r²SCAN+rVV10": 0.04, "CCSD(T) on a cluster": 0.05, "HSE06-D3(BJ)": 0.06, "rev-vdW-DF2": 0.05, "RPBE": -0.01, "ωB97M-V": 0.05}, "agreement": "The slab's 4 methods with dispersion agree on the sign, and span 0.02 eV.", "zero_point_term_to_add_eV": {"r²SCAN+rVV10": -0.04}}], "rate_constants": {"about": "log₁₀ of rates in s⁻¹ over one saddle at one site, by harmonic transition-state theory. Each takes its method's energies, and r²SCAN+rVV10's quantum vibrations of the atoms that the zero-point terms cover, with those under 50 cm⁻¹ raised to that. The spread is that of the methods with dispersion. It isn't the whole error, since tunnelling, other paths, anharmonic motion and the other atoms' entropy are left out. None is given where a barrier is too low for the theory, or from a molecule that the method binds by under 3kT. They haven't been checked against measurements, and aren't rates of growth or etching.", "tables": [{"of": "From the gas over the saddle. It's for a free site and an ideal gas at 1 Torr, and holds while adsorbed molecules mostly desorb again. None is given where they would mostly fill the site.", "rates": [{"celsius": 300, "log10_per_second": {"r²SCAN+rVV10": -12.8, "CCSD(T) on a cluster": -13.7, "HSE06-D3(BJ)": -11.7, "rev-vdW-DF2": -11.9, "RPBE": -15.5, "ωB97M-V": -13.0}, "spread_in_decades": 2.0}, {"celsius": 400, "log10_per_second": {"r²SCAN+rVV10": -10.2, "CCSD(T) on a cluster": -11.0, "HSE06-D3(BJ)": -9.3, "rev-vdW-DF2": -9.4, "RPBE": -12.5, "ωB97M-V": -10.4}, "spread_in_decades": 1.7}, {"celsius": 500, "log10_per_second": {"r²SCAN+rVV10": -8.3, "CCSD(T) on a cluster": -9.0, "HSE06-D3(BJ)": -7.5, "rev-vdW-DF2": -7.6, "RPBE": -10.3, "ωB97M-V": -8.4}, "spread_in_decades": 1.5}]}, {"of": "From the path's start over the saddle. The molecule can desorb instead, so this doesn't rank gases by how readily they react.", "rates": [{"celsius": 300, "log10_per_second": {"r²SCAN+rVV10": -4.5, "CCSD(T) on a cluster": -6.0, "HSE06-D3(BJ)": -4.7, "rev-vdW-DF2": -3.7, "RPBE": null, "ωB97M-V": -5.3}, "spread_in_decades": 2.3}, {"celsius": 400, "log10_per_second": {"r²SCAN+rVV10": -1.8, "CCSD(T) on a cluster": -3.1, "HSE06-D3(BJ)": -2.0, "rev-vdW-DF2": -1.1, "RPBE": null, "ωB97M-V": -2.5}, "spread_in_decades": 2.0}, {"celsius": 500, "log10_per_second": {"r²SCAN+rVV10": null, "CCSD(T) on a cluster": -0.9, "HSE06-D3(BJ)": 0.0, "rev-vdW-DF2": null, "RPBE": null, "ωB97M-V": -0.4}}]}]}, "states": {"about": "All of these are r²SCAN+rVV10's, unless a key names another method. An atom's number is its place in the cell, and a bonded neighbour is any atom within about 1.3 times the sum of the covalent radii, which at a saddle can be a mere contact. Energies count from the surface before the step, with any arriving gas far away. An imaginary wavenumber is from DFT's curvature along a direction that the optimiser's model gave, so its size is a lower limit. Stiff vibrations are the harmonic ones above 1300 cm⁻¹, of the atoms around the reacting bonds alone. Bader's charges are left out where their basins were doubtful, and on a slab with covalent bonds between like atoms, where their signs can mislead. Löwdin's are on another scale, and are too positive by the electrons that their orbitals miss, as their mean shows. A slab's gap and edges are those of the whole thin slab at its k-points, surface states and underside included, so they aren't the material's own. Those points omit Γ, so they can overstate even the slab's gap, and serve only to compare states. Where a molecule has no bound empty level, its LUMO is a state of its box. The dipole is the whole cell's, and is positive where its positive end is on top.", "in_order": [{"state": "the surface before the step", "is": "a minimum", "lengths_Å": {"Ge5–H89": 1.54}, "stiff_vibrations_per_cm": [2036], "bonded_neighbours_Å": {"Ge5": "H89 1.54, Ge18 2.44, Ge14 2.44, Ge17 2.44", "H89": "Ge5 1.54"}, "loewdin_charges_e": {"Ge5": 0.1, "H89": -0.02, "mean of all atoms": 0.03}, "gap_eV": {"r²SCAN+rVV10": 1.32, "HSE06-D3(BJ)": 1.65}, "band_edges_from_the_vacuum_eV": {"r²SCAN+rVV10": {"highest_filled": -4.62, "lowest_empty": -3.3}, "HSE06-D3(BJ)": {"highest_filled": -4.78, "lowest_empty": -3.13}}, "dipole_e_Å": 0.01}, {"state": "the arriving gas", "is": "a molecule of Si₂H₆", "lengths_Å": {"H94–H93": 2.41, "Si92–H93": 1.48, "Si92–H94": 1.48}, "stiff_vibrations_per_cm": [2209, 2214, 2215, 2216, 2224, 2225], "bonded_neighbours_Å": {"Si92": "H95 1.48, H94 1.48, H93 1.48, Si91 2.34", "H93": "Si92 1.48", "H94": "Si92 1.48"}, "loewdin_charges_e": {"Si92": 0.4, "H93": -0.07, "H94": -0.07, "mean of all atoms": 0.05}, "homo_lumo_gap_eV": {"r²SCAN+rVV10": 7.19, "HSE06-D3(BJ)": 7.45}}, {"state": "the path's start", "is": "a minimum", "energy_eV": -0.2, "lengths_Å": {"Si92–Ge5": 4.42, "Si92–H89": 3.14, "H94–H93": 2.41, "Si92–H93": 1.48, "Si92–H94": 1.49, "Ge5–H89": 1.54}, "stiff_vibrations_per_cm": [2037, 2204, 2209, 2212, 2217, 2220, 2230], "bonded_neighbours_Å": {"Ge5": "H89 1.54, Ge18 2.44, Ge14 2.44, Ge17 2.44", "H89": "Ge5 1.54", "Si92": "H93 1.48, H94 1.49, H95 1.49, Si91 2.34", "H93": "Si92 1.48", "H94": "Si92 1.49"}, "loewdin_charges_e": {"Ge5": 0.1, "H89": -0.04, "Si92": 0.38, "H93": -0.09, "H94": -0.06, "mean of all atoms": 0.03}, "gap_eV": {"r²SCAN+rVV10": 1.31, "HSE06-D3(BJ)": 1.65}, "dipole_e_Å": 0.01}, {"state": "the saddle", "is": "a saddle", "energy_eV": 1.93, "lengths_Å": {"Si92–Ge5": 4.4, "Si92–H89": 3.23, "H94–H93": 1.07, "Si92–H93": 1.56, "Si92–H94": 1.64, "Ge5–H89": 1.54}, "angles_deg": {"H93–Si92–Ge5": 124, "H94–Si92–Ge5": 140, "H89–Ge5–Si92": 33, "H93–Si92–H89": 138, "H94–Si92–H89": 144, "Ge5–H89–Si92": 131, "Si92–H93–H94": 75, "Si92–H94–H93": 66}, "imaginary_wavenumber_per_cm": 764, "stiff_vibrations_per_cm": [1751, 2018, 2036, 2139, 2194, 2205, 2217], "bonded_neighbours_Å": {"Ge5": "H89 1.54, Ge18 2.44, Ge14 2.44, Ge17 2.44", "H89": "Ge5 1.54", "Si92": "H95 1.50, H93 1.56, H94 1.64, Si91 2.35", "H93": "Si92 1.56", "H94": "Si92 1.64"}, "loewdin_charges_e": {"Ge5": 0.1, "H89": -0.03, "Si92": 0.03, "H93": 0.07, "H94": 0.13, "mean of all atoms": 0.03}, "gap_eV": {"r²SCAN+rVV10": 1.31, "HSE06-D3(BJ)": 1.65}, "dipole_e_Å": 0.05}, {"state": "the path's end", "is": "a minimum", "energy_eV": -0.46, "lengths_Å": {"Si92–Ge5": 2.39, "Si92–H89": 1.49, "H94–H93": 0.74, "Si92–H93": 3.95, "Si92–H94": 3.86, "Ge5–H89": 3.18}, "stiff_vibrations_per_cm": [2181, 2190, 2202, 2214, 2225, 4410], "bonded_neighbours_Å": {"Ge5": "Si92 2.39, Ge14 2.44, Ge18 2.45, Ge17 2.45", "H89": "Si92 1.49", "Si92": "H95 1.49, H89 1.49, Si91 2.34, Ge5 2.39", "H93": "H94 0.74", "H94": "H93 0.74"}, "loewdin_charges_e": {"Ge5": -0.01, "H89": -0.06, "Si92": 0.26, "H93": 0.03, "H94": 0.04, "mean of all atoms": 0.03}, "gap_eV": {"r²SCAN+rVV10": 1.31, "HSE06-D3(BJ)": 1.65}, "dipole_e_Å": 0.03}, {"state": "the surface after the step", "is": "a minimum", "lengths_Å": {"Si92–Ge5": 2.39, "Si92–H89": 1.49, "Ge5–H89": 3.17}, "stiff_vibrations_per_cm": [2178, 2188, 2204, 2217, 2226], "bonded_neighbours_Å": {"Ge5": "Si92 2.39, Ge14 2.44, Ge18 2.45, Ge17 2.45", "H89": "Si92 1.49", "Si92": "H89 1.49, H95 1.49, Si91 2.34, Ge5 2.39"}, "loewdin_charges_e": {"Ge5": -0.01, "H89": -0.06, "Si92": 0.26, "mean of all atoms": 0.03}, "gap_eV": {"r²SCAN+rVV10": 1.31, "HSE06-D3(BJ)": 1.65}, "band_edges_from_the_vacuum_eV": {"r²SCAN+rVV10": {"highest_filled": -4.59, "lowest_empty": -3.28}, "HSE06-D3(BJ)": {"highest_filled": -4.77, "lowest_empty": -3.12}}, "dipole_e_Å": 0.03}, {"state": "the leaving gas", "is": "a molecule of H₂", "lengths_Å": {"H94–H93": 0.74}, "stiff_vibrations_per_cm": [4429], "bonded_neighbours_Å": {"H93": "H94 0.74", "H94": "H93 0.74"}, "loewdin_charges_e": {"H93": 0.04, "H94": 0.04, "mean of all atoms": 0.04}, "homo_lumo_gap_eV": {"r²SCAN+rVV10": 10.91, "HSE06-D3(BJ)": 11.49}}]}, "structures": {"about": "Positions in Å of the reacting groups and the atoms that hold them, with the vacuum along +z. The slab is periodic in its plane, so two bonded atoms may be printed a cell apart. The minima and saddles are r²SCAN+rVV10's.", "the path's start": "Ge5 2.02 5.76 18.11; Ge14 2.01 3.45 17.32; Ge17 0.01 6.92 17.35; Ge18 4.01 6.92 17.31; H89 2.07 5.74 19.65; Si91 0.25 4.30 22.27; Si92 0.29 6.63 22.08; H93 -0.06 7.05 20.70; H94 -0.71 7.22 23.01; H95 1.63 7.15 22.42; H96 0.43 3.91 23.69; H97 -1.05 3.76 21.79; H98 1.34 3.68 21.47", "the saddle": "Ge5 2.02 5.77 18.10; Ge14 2.01 3.46 17.32; Ge17 0.01 6.93 17.35; Ge18 4.01 6.92 17.31; H89 2.06 5.76 19.64; Si91 -0.08 4.48 22.14; Si92 -0.07 6.81 21.83; H93 -1.59 7.13 21.91; H94 -1.42 6.40 22.68; H95 0.35 7.39 23.15; H96 -0.09 4.01 23.55; H97 -1.25 3.91 21.43; H98 1.15 3.93 21.52", "the path's end": "Ge5 2.01 5.77 18.14; Ge14 2.01 3.46 17.33; Ge17 0.02 6.92 17.32; Ge18 4.00 6.92 17.30; H89 3.58 5.82 20.90; Si91 0.91 4.41 21.76; Si92 2.15 5.96 20.52; H93 -1.26 7.41 21.88; H94 -0.85 7.36 22.50; H95 1.73 7.35 20.85; H96 0.97 4.77 23.20; H97 -0.51 4.38 21.33; H98 1.50 3.06 21.59"}, "run_times": ["relaxations with the learned potential PET-MAD and D3(BJ) (90 atoms): 14 s on 8 vCPUs (Intel Xeon).", "search for the step's paths with the learned potential PET-MAD and D3(BJ) (98 atoms): 2,679 s on 16 vCPUs (AMD EPYC).", "r²SCAN+rVV10 relaxation in our DFT code, with the learned potential PET-MAD choosing the steps, 4 runs (90 to 98 atoms): 73 to 269 s each on 16 vCPUs (AMD EPYC, AMD EPYC 9755, Intel Xeon 6975P-C).", "r²SCAN+rVV10 single point in our DFT code, with a search for lower electronic states, 7 runs (90 to 98 atoms): 148 to 512 s each on 16 vCPUs (AMD EPYC, Intel Xeon).", "r²SCAN+rVV10 relaxation of a molecule in our DFT code, with the learned potential PET-MAD choosing the steps, 2 runs (2 to 8 atoms): 15 to 16 s each on 8 vCPUs (AMD EPYC).", "r²SCAN+rVV10 single point of a molecule in our DFT code, with a search for lower electronic states, 2 runs (2 to 8 atoms): 13 to 25 s each on 8 vCPUs (AMD EPYC).", "r²SCAN+rVV10 search for saddles and their ends in our DFT code, with the learned potential PET-MAD choosing the steps (98 atoms): 4,542 s on 16 vCPUs (AMD EPYC 9755).", "rev-vdW-DF2 single point of a molecule in our DFT code, with a search for lower electronic states, 2 runs (2 to 8 atoms): 11 to 18 s each on 8 vCPUs (AMD EPYC, Intel Xeon).", "RPBE single point of a molecule in our DFT code, with a search for lower electronic states, 2 runs (2 to 8 atoms): 5 to 6 s each on 8 vCPUs (AMD EPYC).", "HSE06-D3(BJ) single point of a molecule in our DFT code, with a search for lower electronic states, 2 runs (2 to 8 atoms): 13 to 16 s each on 8 vCPUs (AMD EPYC, Intel Xeon).", "ωB97M-V single point of a molecule in our DFT code, with a search for lower electronic states, 2 runs (2 to 8 atoms): 23 to 54 s each on 8 vCPUs (AMD EPYC).", "rev-vdW-DF2 single point in our DFT code, with a search for lower electronic states (90 atoms): 186 s on 16 vCPUs (Intel Xeon 6975P-C).", "RPBE single point in our DFT code, with a search for lower electronic states (90 atoms): 139 s on 16 vCPUs (Intel Xeon).", "HSE06-D3(BJ) single point in our DFT code, with a search for lower electronic states (90 atoms): 1,370 s on 16 vCPUs (Intel Xeon).", "a run of our DFT code that needed more memory, 2 runs (90 to 96 atoms): 2,350 to 4,071 s each on 16 vCPUs (AMD EPYC 9755, Intel Xeon Platinum 8488C).", "ωB97M-V single point in our DFT code, with a search for lower electronic states (90 atoms): 4,627 s on 32 vCPUs (Intel Xeon).", "rev-vdW-DF2 single points on 4 structures in our DFT code, with a search for lower electronic states (98 atoms): 1,395 s on 16 vCPUs (Intel Xeon).", "RPBE single points on 4 structures in our DFT code, with a search for lower electronic states (98 atoms): 483 s on 16 vCPUs (AMD EPYC).", "HSE06-D3(BJ) single points on 4 structures in our DFT code, with a search for lower electronic states (98 atoms): 4,120 s on 16 vCPUs (AMD EPYC).", "ωB97M-V single points on 4 structures in our DFT code, with a search for lower electronic states (98 atoms): 7,195 s on 32 vCPUs (AMD EPYC).", "r²SCAN+rVV10 force constants by finite differences in our DFT code, 5 runs (90 to 98 atoms): 658 to 3,054 s each on 16 vCPUs (AMD EPYC, Intel Xeon).", "r²SCAN+rVV10 force constants by finite differences in our DFT code, 2 runs (2 to 8 atoms): 54 to 80 s each on 8 vCPUs (AMD EPYC, Intel Xeon).", "single points of a molecule or a capped cluster in HSE06-D3(BJ), ωB97M-V, r²SCAN+rVV10, in a triple-zeta basis, in our DFT code, 7 runs (2 to 22 atoms): 5 to 60 s each on 8 vCPUs (AMD EPYC, Intel Xeon).", "CCSD(T) of a molecule or a capped cluster in a triple-zeta basis, with MP2 in a quadruple-zeta one, in our DFT code, 5 runs (14 to 22 atoms): 63 to 524 s each on 16 vCPUs (AMD EPYC, Intel Xeon).", "CCSD(T) of a molecule or a capped cluster in a triple-zeta basis, with MP2 in a quadruple-zeta one, in our DFT code, 2 runs (2 to 8 atoms): 6 to 7 s each on 8 vCPUs (AMD EPYC, Intel Xeon)."]}